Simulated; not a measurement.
{"formula": "CuCdGaS3", "space_group": "Cm", "property": "a calculation that gave no result", "of": {"calculation": "a switching path"}, "method": {"name": "a switching path, for the crystal as relaxed in r²SCAN", "program": "The DFT code for the ground state"}, "notes": ["The remaining notes are on the crystal's structure and ground state.", "r²SCAN puts Cu's and Ag's filled d levels too high, so such a compound's gap is typically 0.6 to 1.1 eV too narrow, and can close."], "structure": {"cell": {"a": 12.859, "b": 3.847, "c": 5.548, "beta": 115.39}, "sites": [["Cu", "2a", 0, 0, 0], ["Cd", "2a", 0.3315, 0, 0.3166], ["Ga", "2a", 0.6579, 0, 0.6318], ["S", "2a", 0.1497, 0, 0.87], ["S", "2a", 0.5075, 0, 0.2279], ["S", "2a", 0.8307, 0, 0.6121]], "relaxed_in": "r²SCAN", "starting_structure": "a calculated one, made by putting other elements into a structure from the Materials Project or the Crystallography Open Database and relaxing it with the learned potential PET-OMat"}, "ground_state": {"method": "r²SCAN", "program": "dft", "energy_above_hull_meV_per_atom": 28, "magnetic_order": "none"}, "notes_on_the_results": {"notes": ["The polarisation would be the change from a reference, a non-polar structure halfway to the reversed crystal, and each one that DFT was given couldn't be relaxed, or changed too far as it relaxed. The search found only far references, which take a large shear, or a shift of over 1.2 Å for some atom or 0.56 Å as a root mean square. A real crystal may well not switch by so long a route. Of four far references that were found, DFT was given only the nearest two."]}, "run_times": {"this_calculation": ["The learned potential PET-OMat, screening of polarisation-switching paths (6 atoms, 4 paths): 25 s on 4 vCPUs (AMD EPYC).", "r²SCAN relaxation, 5 runs (6 atoms): from 5 s (160 k-points, 2 steps) to 32 s (180 k-points, 18 steps) on 16 vCPUs, summing to 91 s.", "r²SCAN single point (6 atoms, 336 k-points): 14 s on 4 vCPUs (AMD EPYC).", "Together these used 27 vCPU-minutes."]}}